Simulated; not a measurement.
{"formula": "LaMg2", "space_group": "Fd-3m", "property": "relaxed structure and formation energy", "method": {"name": "r²SCAN", "program": "dft", "known_error": "On alloys and other crystals with few anions or none in our tests, it missed measured formation enthalpies by 0.05 eV per atom and volumes by 1.5% on average."}, "notes": ["A learned potential took the relaxation's first steps, and DFT finished it. No distortion of lower symmetry was looked for, except any that an order of spins or orbitals brings, so the crystal may be unstable against one.", "The hull is built from a list of measured and predicted phases of these elements, in the same method. Most of those were relaxed by a learned potential and then loosely by DFT, which in a few left the potential's cell as it was.", "The states at the Fermi level are averaged over about 0.1 eV.", "The formation energy is relative to double hcp La and hcp Mg."], "values": {"formation_energy_eV_per_atom": -0.15, "energy_above_hull_meV_per_atom": 0, "cohesive_energy_eV_per_atom": 2.6, "band_gap_eV": 0.0, "states_at_fermi_level_per_eV_per_atom": 0.74, "unenhanced_sommerfeld_coefficient_mJ_per_K2_per_mol_of_atoms": 1.74, "density_g_per_cm3": 3.67, "volume_Å3_per_atom": 28.31, "magnetic_order": "none", "dimensions_of_bonding": 3, "is_polar": false, "nearest_neighbours_Å": {"Mg–Mg": 3.11, "La–Mg": 3.64}, "neighbours": {"La": "12 Mg at 3.64 Å and 4 La at 3.81 Å", "Mg": "6 Mg at 3.11 Å and 6 La at 3.64 Å [icosahedron]"}, "lowest_mixture_of_other_formulas": [{"formula": "LaMg3", "space_group": "Fm-3m", "share_of_atoms": 0.667, "formation_energy_eV_per_atom": -0.152, "structure_is_from": "the Materials Project"}, {"formula": "LaMg", "space_group": "Pm-3m", "share_of_atoms": 0.333, "formation_energy_eV_per_atom": -0.125, "structure_is_from": "the Materials Project"}], "energy_above_that_mixture_meV_per_atom": -7}, "measured": ["Measured at 295 K: a = 8.810 Å (Belgacem et al., Acta Crystallographica E, 2005; COD 2206344). The relaxed volume is 0.7% smaller.", "Measured: Sommerfeld coefficient 4.23 mJ/(K²·mol of atoms).", "Measured: band gap 0 eV (C15, a metal, no gap).", "Measured: density 3.677 g/cm³.", "Measured: volume 28.49 Å³/atom (295 K, diffraction).", "Measured: volume 28.14 Å³/atom (diffraction)."], "structure": {"origin_choice": 2, "cell": {"a": 8.791}, "sites": [["La", "8a", 0.125, 0.125, 0.125], ["Mg", "16d", 0.5, 0.5, 0.5]], "relaxed_in": "r²SCAN", "before_relaxation": {"source": "a measured one from the Crystallography Open Database", "space_group": "Fd-3m", "origin_choice": 2, "cell": {"a": 8.81}, "sites": [["La", "8a", 0.125, 0.125, 0.125], ["Mg", "16d", 0.5, 0.5, 0.5]]}}, "notes_on_the_results": {"notes": ["Another structure of this formula, one from the Materials Project in space group P6_3/mmc, lies 15 meV per atom above the crystal.", "The relaxed crystal is itself among the listed phases, one from the Materials Project, and the Materials Project or the COD lists a sample in its space group.", "No lower state came from starting with parallel or opposed spins."]}, "run_times": {"relaxation_and_ground_state": ["r²SCAN single point, 10 runs: from 3 s (6 atoms, 8×8×8 k-mesh) to 1.7 min (12 atoms, 108 k-points, spin-polarised, light settings) on 4 vCPUs, summing to 5.1 min.", "r²SCAN relaxation (6 atoms, 6×6×6 k-mesh, 3 steps): 9 s on 4 vCPUs (Intel Xeon 6975P-C).", "r²SCAN single point with band energies (6 atoms, 7×7×7 k-mesh, bands at 68 k-points): 6 s on 4 vCPUs (Intel Xeon 6975P-C).", "Together these used 21 vCPU-minutes."]}}